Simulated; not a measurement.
{"formula": "BaWF6", "space_group": "C2/m", "property": "magnetic ground state among collinear orders", "method": {"name": "r²SCAN+U (U = 3 eV on W)", "program": "dft", "known_error": "On oxides and halides with a U in our tests, it told rightly whether a magnet has a net moment or is an antiferromagnet in 158 of 184, missed measured ordered moments by 0.3 μB on average, and gave an order to 10 of 11 that really have none. Its competing phases and elements may have used any of our builds. Put on one zero, their energies agreed within 0.13 meV per atom in nine of ten, but about one magnetic run in fifty ended in another state."}, "notes": ["The moments are spins alone, and a site's is that within a sphere whose radius is about 0.4 of its atom's shortest bond. That holds only a third to three quarters of a 4d or 5d ion's spin.", "A label such as F1 counts that element's sites, in the structure's order.", "The values with spin–orbit coupling rest on a further run, with no atom moved and the spins started along c. All the others leave it out.", "The gap in r²SCAN+U may be too narrow, but a U on Mo or W can also open a gap in a crystal that is really a metal.", "The magnetic orders were compared without spin–orbit coupling, which is strong on W, and can change which is lowest."], "caution": "Some of these results are doubtful; see the notes after them.", "values": {"magnetic_order": "ferromagnetic", "kind_of_order_is_decided_in_this_method": false, "net_moment_μB_per_formula_unit": 2.0, "magnetisation_T": 0.19, "site_moments_μB": {"W": 0.91, "F1": 0.04}, "with_spin_orbit": {"sizes_of_spin_moments_μB": {"W": 0.89}, "net_spin_moment_μB_per_formula_unit": 1.95}, "without_it_on_the_same_k_points": {"sizes_of_spin_moments_μB": {"W": 0.91}, "net_spin_moment_μB_per_formula_unit": 2.0}, "list_of_orders": [{"order": "spins opposed in all of the W–W pairs at 4.64 Å and none at 5.44 Å", "energy_meV_per_magnetic_atom": -0.1}, {"order": "parallel spins", "energy_meV_per_magnetic_atom": 0}, {"order": "spins opposed in all of the W–W pairs at 4.64 Å and half at 5.44 Å", "energy_meV_per_magnetic_atom": 0.0}, {"order": "spins opposed in none of the W–W pairs at 4.64 Å and half at 5.44 Å", "energy_meV_per_magnetic_atom": 0.2}]}, "structure": {"cell": {"a": 7.445, "b": 7.945, "c": 4.639, "beta": 114.5}, "sites": [["Ba", "2a", 0, 0, 0], ["W", "2b", 0, 0.5, 0], ["F", "4i", 0.2211, 0, 0.6411], ["F", "8j", 0.0964, 0.3255, 0.8072]], "relaxed_in": "r²SCAN+U (U = 3 eV on W)", "starting_structure": "a calculated one from the Alexandria database"}, "ground_state": {"method": "r²SCAN+U", "program": "dft", "energy_above_hull_meV_per_atom": 68}, "notes_on_the_results": {"notes": ["By their coarse meshes of k-points, the list's energies can be several meV off.", "The lowest orders that were compared lie within 1 meV per magnetic atom of each other, so in this method the crystal would order only below about 10 K, if at all, unless other pairs of spins couple more strongly.", "The crystal lies 68 meV per atom above another structure of this formula, one built by analogy with a form of BaCrF₆, in space group C2/m too but with its atoms arranged differently.", "The magnetic order is undecided, since the lowest states are too close to rank with confidence. One of them has opposed spins and no net moment, and the values are for another.", "No state is clearly lower than this one, of those found from seven collinear starts. The list's distances and energies, per W, are from rougher runs with fewer k-points, on the structure relaxed from parallel spins. With the full k-points, and relaxed only where that promised a gain, the best other state lies 0.1 meV per W lower. That is so slight that parallel spins are shown by convention. The gap depends on the order: in r²SCAN+U and on the same k-points, another state, with opposed spins and no net moment, has a gap that is 0.09 eV wider. The list leaves out further states, from +0.3 up.", "The electrons with a U may settle in several states, and this is the lowest that a search found in this cell."]}}